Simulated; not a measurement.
{"formula": "Ag2PtF8", "space_group": "C2/m", "property": "band gap", "method": {"name": "HSE06, without phonons or spin–orbit coupling, but for the values that name the coupling", "program": "dft", "known_error": "We have no test on such magnets, and in our tests on 44 magnetic insulators of 3d metals HSE06 missed the measured gap by 0.7 eV on average."}, "notes": ["Whether the gap is direct is judged in the zone of the magnetic cell, which is twice as large as the crystal's primitive cell and folds its bands.", "That is with the moments along c, and is only an estimate, since a magnet's band edges may be other states in the two methods.", "The remaining notes are on the crystal's structure and ground state.", "r²SCAN can choose the wrong magnetic order, or give one to a crystal that really has none."], "values": {"band_gap_eV": 1.96, "gap_type": "indirect", "least_direct_gap_eV": 2.18, "band_gap_with_spin_orbit_eV": 1.9, "sizes_of_the_largest_moments_within_atomic_spheres_μB": {"Ag": 0.59, "F": 0.13}}, "structure": {"cell": {"a": 9.075, "b": 7.23, "c": 4.634, "beta": 83.16}, "sites": [["Ag", "4i", 0.3592, 0, 0.2701], ["Pt", "2a", 0, 0, 0], ["F", "4i", 0.126, 0, 0.3096], ["F", "4i", 0.415, 0, 0.754], ["F", "8j", 0.132, 0.1856, 0.809]], "relaxed_in": "r²SCAN", "starting_structure": "a calculated one from the Alexandria database"}, "ground_state": {"method": "r²SCAN", "program": "dft", "energy_above_hull_meV_per_atom": 42, "band_gap_eV": 0.43, "band_gap_with_spin_orbit_eV": 0.37, "magnetic_order": "antiferromagnetic"}, "notes_on_the_results": {"notes": ["The gap with spin–orbit coupling is HSE06's, less the 0.06 eV that the coupling takes from the gap in r²SCAN on this structure."]}, "run_times": {"this_property": ["HSE06 single point with band energies (22 atoms, 24 k-points, bands at 7 k-points, spin-polarised): 50 s on 16 vCPUs (AMD EPYC)."]}}